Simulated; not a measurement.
{"formula": "Sr3B2N4", "space_group": "Immm", "property": "orbital make-up of the electronic states", "method": {"name": "r²SCAN, with Löwdin's projections of the states", "program": "our DFT code", "known_error": "In our tests on 61 crystals, our DFT code and VASP agreed within 0.05 eV on a centre and 1 point on a share nine times in ten, but another choice of orbitals often changes a share by 10 to 60% of itself, and typically moves a centre by 0.1 eV, or by 0.3 for an early metal's d and 0.7 for a metal's p."}, "notes": ["Our DFT code projects the states on free atoms' orbitals, made orthogonal by Löwdin's method, and our own script averages over energy, so counts and shares are approximate.", "A shell's centre is the mean energy of the middle 80% of its filled states, over all its element's atoms, and its marks are the means around their 10% and 90% points. Its count includes its share of the bonds, so a formally empty shell has one too.", "What a shell has below the lowest energy that is counted, as in the 2s bands of N, O and F, is left out, so its count can be short.", "Energies are from the valence-band top, and states are counted down to −12 eV. A shell may have gaps between its marks, so its centre is a mean and needn't be a level. Weight in a distant band can pull a mark far out, and the centre too.", "The shares of the highest filled and the lowest empty state are means over any states that are degenerate with them. Those within 0.3 eV can differ, since a flatter band nearby can outweigh that state.", "The rest of the states lies in shells that aren't named, such as most elements' outer s, or in no orbital, as between the atoms. At the lowest empty state it is so large that the named shells are a poor description. Most metals' empty p shells aren't projected on, so their neighbours' counts and shares take in part of that weight.", "The empty d shell of Sr is projected on for the shares, and not for the counts.", "The d shell of Sr is wide enough to take in part of the neighbours' states, so its weight in the filled states can be too high.", "The remaining notes are on the crystal's structure and ground state.", "The gap in r²SCAN is typically 20 to 30% too narrow, by our tests."], "caution": "The crystal's structure or ground state is in some doubt; see the notes after the results.", "structure": {"cell": {"a": 3.79, "b": 6.805, "c": 11.191}, "sites": [["Sr", "2a", 0, 0, 0], ["Sr", "4j", 0.5, 0, 0.2989], ["B", "4h", 0, 0.2206, 0.5], ["N", "8l", 0, 0.2477, 0.3815]], "relaxed_in": "r²SCAN", "starting_structure": "a calculated one from the Open Quantum Materials Database"}, "values": {"filled_shells": {"B 2p": {"electrons_per_atom": 1.5, "centre_eV": -3.42, "lower_mark_eV": -4.3, "upper_mark_eV": -2.6}, "N 2p": {"electrons_per_atom": 4.4, "centre_eV": -2.52, "lower_mark_eV": -4.3, "upper_mark_eV": -0.7}}, "shares_within_0.3_eV_of_the_valence_band_top_percent": {"N 2p": 93, "Sr 4d": 4, "the rest": 2}, "shares_within_0.3_eV_of_the_conduction_band_bottom_percent": {"Sr 4d": 54, "B 2p": 11, "N 2p": 9, "the rest": 26}, "shares_of_the_highest_filled_state_percent": {"N 2p": 97, "Sr 4d": 1, "the rest": 2}, "shares_of_the_lowest_empty_state_percent": {"Sr 4d": 29, "N 2p": 10, "B 2p": 9, "the rest": 53}}, "ground_state": {"method": "r²SCAN", "program": "our DFT code", "energy_above_hull_meV_per_atom": 52, "magnetic_order": "none"}, "notes_on_the_results": {"notes": ["The remaining notes are on the crystal's structure and ground state.", "The crystal lies 52 meV per atom above another structure of this formula, one from OQMD in space group P2_12_12_1."]}, "run_times": {"this_property": ["Our DFT code, r²SCAN single point with density of states, 2 runs (9 atoms, 7×7×7 k-mesh, 16×16×16 k-mesh for the density of states): 21 s each on 16 vCPUs (AMD EPYC).", "Of these, the runs added for the analysis of the shells (methods run: r²SCAN) used 5.6 vCPU-minutes.", "Of these, the runs added for the analysis of the band edges (methods run: r²SCAN) used 5.6 vCPU-minutes.", "A calculation may also rest on runs that weren't added for it."]}}